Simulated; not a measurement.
{"formula": "AgSbO3", "space_group": "Fd-3m", "property": "relaxed structure and ground state", "method": {"name": "r²SCAN", "program": "VASP 6.6.1", "in_general": "The crystal is relaxed with density functional theory in VASP, a plane-wave PAW code, using r²SCAN, a meta-GGA functional, with spin. DFT starts from a learned potential's guess (PET-MAD or PET-OMat) where that lies near the starting structure, and from the starting structure too where the guess goes far. A few collinear magnetic orders are tried wherever a moment survives, and the relaxation keeps the starting symmetry unless such an order lowers it. All this is at 0 K, for perfectly ordered crystals, without zero-point energy, spin–orbit coupling, a Hubbard U or long-range dispersion forces. VASP gives the energies, forces and stresses, and our own optimiser moves the atoms and the cell, with the stress corrected for the finite cutoff."}, "values": {"volume_Å3_per_atom": 13.64, "density_g_per_cm3": 6.76, "formation_energy_eV_per_atom": -1.143, "cohesive_energy_eV_per_atom": 3.91, "band_gap_eV": 0.91, "least_direct_gap_eV": 0.91, "magnetic_order": "none"}, "structure": {"origin_choice": 2, "cell": {"a": 10.296}, "sites": [["Ag", "16c", 0, 0, 0], ["Sb", "16d", 0.5, 0.5, 0.5], ["O", "48f", 0.4255, 0.125, 0.125]], "relaxed_in": "r²SCAN", "starting_structure": "a measured one from the Crystallography Open Database", "before_relaxation": {"space_group": "Fd-3m", "origin_choice": 2, "cell": {"a": 10.244}, "sites": [["Ag", "16c", 0, 0, 0], ["Sb", "16d", 0.5, 0.5, 0.5], ["O", "48f", 0.426, 0.125, 0.125]]}}, "measured": ["Measured at 298 K: a = 10.244 Å (Laurita et al., Inorganic Chemistry, 2013; COD 4336321). The relaxed volume is 1.5% larger. In the measured cell, the relaxed fractional coordinates put every atom within 0.01 Å of its measured place."], "notes_on_the_results": {"notes": ["Relaxed AgSbO₃: space group Fd-3m, 20 atoms in the primitive cell, 13.64 Å³ per atom, 6.76 g/cm³", "Neighbours: Ag has 6 O at 2.56 Å. Sb has 6 O at 1.98 Å [SbO₆ octahedron, angles 85 to 95°]. O has 2 Sb at 1.98 Å (134° apart) and 2 Ag at 2.56 Å. The shortest Ag–Ag distance is 3.64 Å, Ag–Sb 3.64 Å and Sb–Sb 3.64 Å.", "Formation energy: −1.143 eV per atom, from fcc Ag (space group Fm-3m), rhombohedral Sb (space group R-3m) and O₂ molecules.", "Magnetism: no moments. No lower state came from starting with parallel or opposed spins.", "Band gap (r²SCAN): 0.91 eV, direct, at Γ."]}, "run_times": {"this_calculation": ["VASP, r²SCAN single point, 4 runs (20 atoms): from 3.1 min (3×3×3 k-mesh, light settings) to 8.5 min (4×4×4 k-mesh) on 4 vCPUs (Intel Xeon), summing to 21 min.", "The learned potential PET-OMat, finite-difference Hessian to precondition DFT's relaxation, 2 runs (20 atoms): 8 to 9 s each on 4 vCPUs (AMD EPYC).", "VASP, r²SCAN relaxation, 2 runs (20 atoms, 4×4×4 k-mesh): 4.1 min (2 steps) and 4.3 min (1 step) on 16 vCPUs (AMD EPYC).", "VASP, r²SCAN single point with band energies (20 atoms, 4×4×4 k-mesh, bands at 44 k-points): 32 min on 4 vCPUs (Intel Xeon).", "Together these used 5.8 vCPU-hours."]}}